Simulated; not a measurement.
{"formula": "Ba2FeNi2N2", "space_group": "Cmce", "property": "electric field gradients and quadrupole couplings", "method": {"name": "r²SCAN", "program": "our DFT code", "known_error": "In our tests on 74 crystals, none a known magnet or with a U, 83 quadrupole couplings lay typically 10% from the measured ones, but small ones can be far off, and in four salts with nearly degenerate d orbitals Fe's Mössbauer splittings were mostly 1.6 to 3 times too large."}, "notes": ["The gradients are for atoms at rest. Vzz is the tensor's principal value of largest size. A coupling is the size of eQVzz/h, for the isotope's tabulated quadrupole moment Q (Stone, IAEA, INDC(NDS)-0833, 2021).", "The gradient at Ni is less sure than the known error says. In our repeats of gradients over 0.3 × 10²¹ V/m² that passed our other checks, our DFT code's and VASP's sizes differed by over a quarter at 17 of 48 sites of Ni and 12 of 44 of Ir, against 4% of all others.", "The gradients are those of the magnetic state, whose order, uneven filling of the orbitals or slight distortion can give a site a gradient or an asymmetry that the structure's symmetry forbids. Where it makes a site's atoms differ, the largest is given. An NQR line leaves out the hyperfine field of that order, which would split it.", "The remaining notes are on the crystal's structure and ground state.", "r²SCAN can give a metal moments that are too large, or that the real one lacks, and can choose the wrong order."], "caution": "Some of these results are doubtful; see the notes after them.", "structure": {"cell": {"a": 7.121, "b": 10.426, "c": 7.506}, "sites": [["Ba", "8f", 0, 0.1663, 0.4126], ["Fe", "4a", 0, 0, 0], ["Ni", "8e", 0.25, 0.4239, 0.25], ["N", "8f", 0, 0.0745, 0.7733]], "relaxed_in": "r²SCAN", "starting_structure": "a calculated one, made by putting other elements into a structure from the Materials Project or the Crystallography Open Database and relaxing it with the learned potential PET-OMat"}, "values": {"sites": {"Ba": {"Vzz_1e21_V_per_m2": -11.0, "asymmetry": 0.95, "isotope": "137Ba", "quadrupole_coupling_size_MHz": 62.9, "highest_NQR_line_MHz": 35.9}, "Fe": {"Vzz_1e21_V_per_m2": -11.3, "asymmetry": 0.3}, "Ni": {"Vzz_1e21_V_per_m2": -5.13, "asymmetry": 0.22, "isotope": "61Ni", "quadrupole_coupling_size_MHz": 20.1, "highest_NQR_line_MHz": 10.1}, "N": {"Vzz_1e21_V_per_m2": 1.82, "asymmetry": 0.17, "Vzz_axis": "at 88° to its shortest bond (to Ni)", "isotope": "14N", "quadrupole_coupling_size_MHz": 0.897, "highest_NQR_line_MHz": 0.71}}}, "ground_state": {"method": "r²SCAN", "program": "our DFT code", "energy_above_hull_meV_per_atom": 64, "magnetic_order": "antiferromagnetic"}, "notes_on_the_results": {"notes": ["By Löwdin's projections, N's p orbital along the axis of Vzz holds 1.43 electrons, and the two across it 1.47 each on average. These counts move charge from anions to cations, so they compare only between sites with like neighbours, and to about 0.03 electron. In our tests an imbalance of under 0.2 electron followed the gradient poorly.", "At Ba, Fe and Ni, a coarser mesh of k-points may change the gradient by up to a quarter, or by 0.04 × 10²¹ V/m² where it is small.", "Where the asymmetry is near 1, Vzz's sign and axis say little.", "The remaining notes are on the crystal's structure and ground state.", "The crystal's relaxation began in space group Aea2 with 14 atoms in the primitive cell, and ended within 0.03 Å of the higher symmetry of space group Cmce.", "Without a U, r²SCAN may turn an insulating nitride with moments into a metal: in our tests HSE06 opened a gap of over 0.3 eV in 12 of 40 such metals."]}, "run_times": {"this_property": ["Our DFT code, r²SCAN single point with electric field gradients, 2 runs (28 atoms, spin-polarised): 55 s (96 k-points) and 91 s (200 k-points) on 16 vCPUs (AMD EPYC).", "Our DFT code, r²SCAN single point (28 atoms, 192 k-points, spin-polarised): 1.9 min on 16 vCPUs (AMD EPYC).", "Together these used 69 vCPU-minutes."]}}